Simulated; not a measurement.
{"formula": "W2MoSe4S2", "space_group": "P3m1", "property": "second-order optical susceptibility", "method": {"name": "r²SCAN perturbation theory to third order, for the electrons at low frequency with the ions held, on the structure from r²SCAN+rVV10", "program": "The DFT code, with our own scripts for the figures over directions", "known_error": "In our tests on CdTe, ZnGeP₂, GaAs and ZnO, whose gaps in r²SCAN are under 1.5 eV, the largest entries were 1.2, 1.2, 1.35 and 3.2 times those measured with infrared light (ZnO's by Zu et al., arXiv:2304.14532), and a smaller entry was far rougher."}, "notes": ["The response has local fields but no excitons, and keeps r²SCAN's own gap, which is about 1.2 eV on its k-mesh, though a mesh can miss the band edges.", "d is half of χ⁽²⁾, in Voigt's notation with x along a and z along c. Symmetry, and Kleinman's at low frequency, gives the entries that aren't listed, and all change sign in the inverted crystal.", "A powder's d is Kurtz and Perry's root mean square over orientations, which ignores phase matching. The largest d is a size, without its sign.", "Miller's ratio is the powder's d over the cube of the mean linear susceptibility.", "The values leave out spin–orbit coupling.", "The remaining notes are on the crystal's structure and ground state.", "With spin–orbit coupling a gap in r²SCAN+rVV10 is usually too narrow, so it needn't be nearer the real one than the gap without."], "caution": "The crystal's structure or ground state is in some doubt; see the notes after the results.", "values": {"powder_d_pm_per_V": 13.9, "largest_d_with_pump_and_harmonic_polarised_alike_pm_per_V": 20.4, "light_polarised_for_that_d": "at θ = 81° from z and φ = 30° from x", "d_pm_per_V": {"d22": -19.6, "d33": -4.24, "d31": 3.47}, "refractive_indices_for_light_polarised": {"across c": 3.767, "along c": 2.317}, "miller_ratio_pm_per_V": 0.013}, "structure": {"cell": {"a": 3.254, "c": 19.983}, "sites": [["W", "1a", 0, 0, 0], ["W", "1a", 0, 0, 0.3498], ["Mo", "1b", "1/3", "2/3", 0.6695], ["Se", "1a", 0, 0, 0.5856], ["Se", "1a", 0, 0, 0.7533], ["Se", "1b", "1/3", "2/3", 0.0842], ["Se", "1b", "1/3", "2/3", 0.9158], ["S", "1b", "1/3", "2/3", 0.273], ["S", "1b", "1/3", "2/3", 0.4266]], "relaxed_in": "r²SCAN+rVV10", "starting_structure": "a calculated one from the Alexandria database"}, "ground_state": {"method": "r²SCAN+rVV10", "program": "dft", "energy_above_hull_meV_per_atom": 21, "magnetic_order": "none"}, "notes_on_the_results": {"notes": ["The remaining notes are on the crystal's structure and ground state.", "In a separate calculation of its elastic constants at 0 K, a strain lowered the structure's energy, so it came out mechanically unstable. These values are for it undistorted.", "At its size, the gap in r²SCAN+rVV10 is typically 20 to 40% too narrow, by our tests, and can be under half the real one."]}, "run_times": {"this_property": ["r²SCAN DFPT Raman tensors and χ⁽²⁾ with their ground state (9 atoms, 98 k-points, 588-point k-mesh for the density and further k-points of its own for the field's response): 7.3 min on 16 vCPUs (Intel Xeon)."]}}